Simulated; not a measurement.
{"formula": "KBaAsO4", "space_group": "Pnma", "property": "surface energy and band edges", "of": {"face": "(1 0 0)", "termination": "Ba (out of BaO), with O (out of BaO) at 0.13 Å, K at 1.31 Å, O at 1.53 Å, 2 O at 1.62 Å, As at 1.82 Å, As at 2.15 Å, 2 O at 2.36 Å, O at 2.45 Å, K at 2.66 Å, BaO at 3.87 Å, BaO at 4.00 Å and K at 5.21 Å beneath it as cut"}, "method": {"name": "r²SCAN on a slab, with HSE06 for the band edges that are marked so", "program": "dft", "known_error": "In our tests on ten faces, ionisation energies were on average 0.4 eV off in HSE06 and 0.8 in r²SCAN, and up to 1.1 and 1.7 too low (MgO), and seven faces' affinities 0.3 and 0.4 eV off on average, and up to 0.9 and 1.2; the surface energy is untested."}, "notes": ["The band edges are the crystal's own, and leave out the face's states in the gap.", "The cut isn't flat, but goes round some atoms.", "The cut breaks 16.5 Ba–O (2.78 to 3.19 Å) and 13.2 K–O (2.71 to 3.27 Å) bonds per nm², for the two new faces together.", "The slab is bare and stoichiometric. A learned potential (PET-OMat) chose its cut and starting positions, from which r²SCAN relaxed it, with its middle held. A reconstruction may have been missed.", "The remaining notes are on the crystal's structure and ground state.", "The gap in r²SCAN is typically 20 to 30% too narrow, by our tests."], "structure": {"cell": {"a": 7.787, "b": 5.875, "c": 10.334}, "sites": [["K", "4c", 0.1635, 0.25, 0.0796], ["Ba", "4c", 0.4947, 0.25, 0.8021], ["As", "4c", 0.229, 0.25, 0.4184], ["O", "4c", 0.0116, 0.25, 0.4224], ["O", "4c", 0.3087, 0.25, 0.5716], ["O", "8d", 0.2022, 0.5131, 0.8413]], "relaxed_in": "r²SCAN", "starting_structure": "a calculated one from the Materials Project", "slab": {"atoms": 84, "thickness_A": 23.4, "surface_cell": {"a": 5.87, "b": 10.33, "gamma": 90.0}}}, "values": {"surface_energy_J_per_m2": 0.67, "ionisation_energy_eV": 4.72, "electron_affinity_eV": -0.23, "ionisation_energy_hse06_eV": 5.53, "electron_affinity_hse06_eV": -0.51, "filled_surface_states_above_valence_top_eV": 0.28, "tensile_surface_stress_averaged_over_directions_N_per_m": -0.1, "outer_atoms_move_out_from_slab_middle_A": {"Ba": -0.15}}, "ground_state": {"method": "r²SCAN", "program": "dft", "energy_above_hull_meV_per_atom": 0, "magnetic_order": "none"}, "notes_on_the_results": {"notes": ["The slab's lowest empty level lies 0.9 eV below the crystal's conduction band. It isn't counted as a state of the face, since it is bound by under 0.7 eV, if at all, and so probably spreads into the vacuum.", "Another cut of this face gives 0.6 J/m²."]}, "run_times": {"this_property": ["The learned potential PET-OMat, first guess at the structure, which DFT may not use (28 atoms): 11 s on 4 vCPUs (Intel Xeon).", "The learned potential PET-OMat, screening and relaxations of candidate slabs, 3 runs (at most 128 atoms): from 80 s (1 face) to 12 min (13 faces) on 16 vCPUs (Intel Xeon), summing to 21 min.", "r²SCAN relaxation in a fixed cell (112 atoms, 4 k-points, cell with vacuum, 6 steps): 6 s on one H100 GPU.", "r²SCAN relaxation in a fixed cell, 6 runs (cell with vacuum): from 22 s (56 atoms, 6 k-points, 6 steps) to 2.3 min (84 atoms, 6 k-points, 7 steps) on 16 vCPUs, summing to 6.8 min.", "r²SCAN relaxation in a fixed cell (28 atoms, 9 k-points, cell with vacuum, 6 steps): 29 s on 4 vCPUs (AMD EPYC 9R45).", "r²SCAN single point, 6 runs: from 23 s (28 atoms, 6 k-points, cell with vacuum) to 2.2 min (112 atoms, 4 k-points, cell with vacuum) on 4 vCPUs, summing to 5.5 min.", "r²SCAN single point, 9 runs (cell with vacuum): from 14 s (56 atoms, 8 k-points) to 90 s (168 atoms, 4 k-points) on 16 vCPUs, summing to 5.8 min.", "r²SCAN single point with band energies, 4 runs (cell with vacuum): from 68 s (56 atoms, 12 k-points, bands at 22 k-points) to 4.8 min (168 atoms, 4 k-points, bands at 12 k-points) on 16 vCPUs, summing to 8.7 min.", "r²SCAN single point with band energies (28 atoms, 18 k-points, bands at 1 k-point): 13 s on 4 vCPUs (AMD EPYC).", "HSE06 single point with band energies (28 atoms, 18 k-points, bands at 1 k-point): 19 s on 16 vCPUs (AMD EPYC).", "HSE06 single point, 4 runs (cell with vacuum): from 33 s (28 atoms, 6 k-points) to 4.8 min (56 atoms, 6 k-points) on 16 vCPUs, summing to 10 min.", "Together these used 15 vCPU-hours and 6 s of an H100.", "These runs were for 4 cuts of its faces together."]}}